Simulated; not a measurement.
{"formula": "SnO2", "space_group": "P4_2/mnm", "property": "vacancy", "of": {"defect": "O vacancy", "charge": 0}, "method": {"name": "r²SCAN supercell, relaxed in a fixed cell", "program": "dft", "known_error": "In 25 pure metals the vacancy's energy was 0.3 eV from the measured one on average and up to 1.1 eV off, and O's in twelve oxides 0.8 eV and up to 1.9; no alloy or metallic compound was checked, and of magnetic compounds only two oxides, whose O vacancies were 0.3 and 0.9 eV too high."}, "notes": ["It is in a supercell of 96 atoms that repeats every 11.5 Å.", "In the compound the chemical potential of O is at most its element's, and wherever it is lower, the vacancy costs less by as much.", "Only the neutral defect was calculated, though in a crystal with a gap a charged one may cost less.", "The values leave out spin–orbit coupling.", "The remaining notes are on the crystal's structure and ground state.", "The gap of an oxide of Zn, Cd, In or tetravalent Sn in r²SCAN is often half the real one."], "structure": {"cell": {"a": 4.76, "c": 3.201}, "sites": [["Sn", "2a", 0, 0, 0], ["O", "4f", 0.3059, 0.3059, 0]], "relaxed_in": "r²SCAN", "starting_structure": "a calculated one from the Materials Project"}, "values": {"formation_energy_with_its_atom_put_in_its_element_eV": 4.55, "the_same_with_no_atom_moved_eV": 4.61, "element_as": "O₂ molecules", "change_of_net_moment_muB": 0.0}, "ground_state": {"method": "r²SCAN", "program": "dft", "energy_above_hull_meV_per_atom": 0, "magnetic_order": "none"}, "notes_on_the_results": {"notes": ["Relaxing moves the nearest atoms: 3 Sn by 0.04 Å inwards on average.", "The crystal's gap in r²SCAN is 1.77 eV, and the vacancy leaves 2.0 electrons in it, about 1.2 eV above the valence band (from 0.8 to 1.3 eV in this cell).", "A learned potential (PET-OMat) gave DFT its first guess, and found no other low minimum by pushing the atoms around this vacancy.", "The remaining notes are on the crystal's structure and ground state.", "The crystal's relaxation began in space group Pnnm with 6 atoms in the primitive cell, and ended within 0.03 Å of the higher symmetry of space group P4_2/mnm."]}, "run_times": {"this_property": ["The learned potential PET-OMat, relaxations of a supercell with a vacancy (95 atoms, 1 defect position): 54 s on 16 vCPUs (AMD EPYC).", "r²SCAN relaxation in a fixed cell, 2 runs (4 k-points): 31 s (96 atoms, 5 steps) and 36 s (95 atoms, 6 steps) on 16 vCPUs (AMD EPYC).", "r²SCAN single point, 3 runs (95 atoms): from 35 s (4 k-points, spin-polarised) to 59 s (3×3×3 k-mesh) on 16 vCPUs (AMD EPYC), summing to 2.2 min.", "r²SCAN single point, 3 runs: from 5 s (6 atoms, 64 k-points) to 61 s (95 atoms, 4 k-points) on 4 vCPUs (AMD EPYC), summing to 72 s.", "Together these used 72 vCPU-minutes.", "Its runs, timed or not, include those on the perfect crystal, but not any shared ones behind its element's energy."]}}